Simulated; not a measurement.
{"fragment": "CCHCHCHCC", "formula": "C6H3", "face": "tetragonal WSi₂(112)", "about": "Part of a network of reactions for the thermal atomic layer deposition of WSi2 on itself. The slab was cut from the crystal at rev-vdW-DF2's lattice (a = 3.226, c = 7.858 Å), and is 8.4 Å thick, with its lowest 57% of atoms held and Si outermost. In rev-vdW-DF2 it had the lowest surface energy of 19 endings of 9 low-index faces that aren't polar, each in its smallest cell, at chemical potentials midway between those of the film's equilibria with its two neighbouring solids. In rev-vdW-DF2's tests of this slab with Cl, CO and an adatom, a finer k-mesh than the energies' moved an energy of adsorption by up to 0.005 eV (0.3%), a wider cell (where the site was the same) by 0.04 eV (2.4%), and more held layers by 0.09 eV (5.5%), where the percentages are of those energies' mean size. Its outer atoms shift off their symmetric places, in patterns that lie within 0.02 eV a cell of one another. The film is taken to be this form of the crystal, though it may grow in another, or be amorphous.", "method": "Plane-wave PAW DFT. rev-vdW-DF2 made the structures and vibrations, from starts that learned potentials proposed, and r²SCAN+rVV10, optB88-vdW and RPBE are single points on those structures. optB88-vdW is close kin to rev-vdW-DF2, so their agreement shows little, and RPBE has no dispersion, so it binds large fragments too weakly. A star marks what is adsorbed. Each fragment is alone in its cell on a clean face, where a film that grows is crowded and rough. Energies are electronic, with no zero-point energy unless they say so. The slab is W24Si60, with its lowest 48 atoms held, in a cell of 1.24 nm² by 25 Å, with a dipole correction. Its k-mesh is 2×2 shifted for structures and 3×3 for energies, which are extrapolated from a Gaussian smearing of 0.2 eV. Each energy had a search for lower electronic states. rev-vdW-DF2's also tested for a magnet, and the other methods have spin only where it found one. Free molecules and solids were relaxed in rev-vdW-DF2 too, in cells and meshes of their own, and each method has one cutoff for them and the slab. Atoms count as bonded within 1.22 times the sum of their covalent radii plus 0.1 Å, and hollows of different stacking aren't told apart. Wavenumbers are with the slab held still, so by the reduced mass the stretch of a bond to one of its atoms is too low, by up to about half where that atom is much the lighter.", "search": "The learned potential PET-MAD relaxed 112 starts, which were made by docking it at random sites. It then tried 96 changes to the lowest. Another learned potential relaxed 144 more starts. DFT relaxed 3 of the proposed structures.", "known_errors": ["Against 9 binding energies of H, O and small molecules on Ru, Rh and Ir, derived from measurements, the mean absolute error was 0.33 eV (29% of the mean size) in rev-vdW-DF2, 0.49 (43%) in r²SCAN+rVV10, 0.33 (29%) in optB88-vdW and 0.29 (25%) in RPBE. In rev-vdW-DF2, all of them were too strong. RPBE's error is mostly that of NH₃ and two alkanes, which it binds too weakly or not at all. In rev-vdW-DF2, 7 differences between them of over 0.2 eV (0.61 on average) were 25% off, and 100% had the right sign. So rev-vdW-DF2 missed our pass mark (0.2 eV and 25%, with differences under 50% off and 85% right in sign). Trends between faces are barely tested. No measured case had a halogen, a precursor or a large ligand, or was on Mo or a compound.", "A random 75 early fragments were searched again, about three times as hard and from another seed. In rev-vdW-DF2 that found a state over 0.1 eV lower (3% of a mean formation energy) in 6 of them, by at most 0.8 eV. The larger ones among them had had about 50 to 65 starts on PET-MAD, where later ones have 112."], "first_starts_that_became_something_else_on_PET-MAD": {"cyclo[CCCCHCHCH]*": 10, "CHCCHCHCC*": 2, "CCCHCHCC* + H*": 1, "[C]1[C]2[CH][CH][CH][C]12*": 1, "others": 3}, "formation_energy_eV": {"reaction": "6 CH4(g) → CCHCHCHCC* + 10.5 H2(g)", "rev-vdW-DF2": 7.51, "r²SCAN+rVV10": 8.38, "optB88-vdW": 7.46, "RPBE": 9.29, "range": "1.83 eV, 22% of their mean size (0.92 eV without RPBE)", "signs": "agree"}, "in_rev-vdW-DF2": {"bonded": "C to 2 Si and 1 W; C to 1 W; C to 1 Si; C to 2 Si", "bonds_to_the_slab_Å": {"C1–Si(s)": [1.86, 1.88], "C1–W(s)": [2.31], "C2–W(s)": [2.29], "C5–Si(s)": [1.92], "C9–Si(s)": [1.86, 1.91]}, "own_bonds_Å": {"C1–C2": 1.39, "C2–C3": 1.34, "C3–H4": 1.1, "C3–C5": 1.51, "C5–H6": 1.1, "C5–C7": 1.52, "C7–H8": 1.1, "C7–C9": 1.35}, "bader_charge_e": -3.7, "bader_charges_e": {"C1": -1.47, "C2": -0.36, "C3": 0.0, "H4": 0.04, "C5": -0.57, "H6": 0.03, "C7": -0.01, "H8": 0.03, "C9": -1.38}, "work_function_eV": {"clean": 4.63, "with_it": 4.24}, "d_band_centre_of_the_bonded_atoms_when_clean_eV": -0.31, "largest_move_of_a_slab_atom_Å": 0.42, "poses_and_their_eV_above_it_on_the_structures_mesh": [["C to 2 Si and 1 W; C to 1 W; C to 1 Si; C to 2 Si", 0.0], ["C to 2 Si and 1 W (×2); C to 1 Si and 1 W", 0.2]], "structure_Å": "C1 0.00 0.00 0.60; C2 -0.51 -1.19 1.09; C3 -0.90 -1.91 2.16; H4 -0.90 -1.48 3.16; C5 -1.37 -3.32 1.89; H6 -2.20 -3.62 2.56; C7 -0.21 -4.29 1.93; H8 0.45 -4.21 2.80; C9 0.08 -5.14 0.92; W(s) -0.16 -1.51 -1.14; Si(s) -1.07 1.10 -0.45; Si(s) 1.81 0.03 0.11; Si(s) -1.93 -3.01 0.08; Si(s) -1.14 -5.65 -0.45; Si(s) 1.46 -6.08 0.10"}, "run_times": ["a search for a fragment's poses with the learned potential PET-MAD (93 atoms): 603 s on 16 vCPUs (AMD EPYC).", "relaxations with a learned potential, and not DFT (93 atoms): 27 s on one shared H100.", "rev-vdW-DF2 relaxation of a slab, 4 runs (84 to 93 atoms): 26 to 195 s each on 16 vCPUs (AMD EPYC, Intel Xeon).", "rev-vdW-DF2 single point on a slab, with a search for lower electronic states, 3 runs (84 to 93 atoms): 16 to 634 s each on 16 vCPUs (AMD EPYC, Intel Xeon).", "r²SCAN+rVV10 single point on a slab, with a search for lower electronic states, 2 runs (84 to 93 atoms): 82 to 166 s each on 16 vCPUs (AMD EPYC).", "optB88-vdW single point on a slab, with a search for lower electronic states, 2 runs (84 to 93 atoms): 29 to 74 s each on 16 vCPUs (AMD EPYC, Intel Xeon).", "RPBE single point on a slab, with a search for lower electronic states, 2 runs (84 to 93 atoms): 19 to 50 s each on 16 vCPUs (AMD EPYC).", "rev-vdW-DF2 force constants of an adsorbate by finite differences in the DFT code, 2 runs (93 atoms): 343 to 439 s each on 16 vCPUs (AMD EPYC)."]}